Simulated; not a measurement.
{"formula": "FeSn", "space_group": "P6/mmm", "property": "magnetic ground state among collinear orders", "method": {"name": "r²SCAN", "program": "dft", "known_error": "On metals of V to Ni other than oxides and halides in our tests, it told rightly whether a magnet has a net moment or is an antiferromagnet in 82 of 96, made strong magnets' net moments 14% too large on average, and gave moments to 13 of 22 that have no magnetic order."}, "notes": ["The moments are spins alone, and a site's is that within a sphere whose radius is about 0.4 of its atom's shortest bond.", "A label such as Sn1 counts that element's sites, in the structure's order.", "The values with spin–orbit coupling rest on a further run, with no atom moved and the spins started along c. All the others leave it out.", "The polarisation is averaged over about 0.1 eV.", "Moments that are too large can reverse the polarisation's sign, as they do in iron.", "r²SCAN puts the magnetic metals Cr, Fe and Co too low in energy beside many of their compounds, so one that has been made can seem unstable, most of all where that element is among its competing phases. r²SCAN puts grey tin, the reference for Sn, about 0.1 eV per atom too far below white tin, the metal (against the real difference in Mehl et al., arXiv:2010.07168). So a metal's formation energy can be about 0.1 eV too high for each Sn atom, as our fit to measured intermetallics also finds, with a wide scatter. That changes its energy above the hull only where elemental Sn is a competing phase.", "In our tests r²SCAN made most magnetic metals' net moments too large, a few by over half. A weak moment can be several times too large, and even a large one may not be real."], "caution": "Some of these results are doubtful; see the notes after them.", "values": {"magnetic_order": "ferromagnetic", "kind_of_order_is_decided_in_this_method": true, "net_moment_μB_per_formula_unit": 2.39, "magnetisation_T": 0.76, "site_moments_μB": {"Fe": 2.6, "Sn1": -0.09, "Sn2": -0.06}, "spin_polarisation_at_fermi_level_percent": 7, "with_spin_orbit": {"sizes_of_spin_moments_μB": {"Fe": 2.59}, "net_spin_moment_μB_per_formula_unit": 2.36}, "without_it_on_the_same_k_points": {"sizes_of_spin_moments_μB": {"Fe": 2.59}, "net_spin_moment_μB_per_formula_unit": 2.36}, "list_of_orders": [{"order": "parallel spins", "energy_meV_per_magnetic_atom": 0}, {"order": "spins opposed in none of the Fe–Fe pairs at 2.65 Å, all at 4.51 Å and none at 4.60 Å", "energy_meV_per_magnetic_atom": 12.6}, {"order": "spins opposed in 1/3 of the Fe–Fe pairs at 2.65 Å, all at 4.51 Å and 2/3 at 4.60 Å", "energy_meV_per_magnetic_atom": 99}, {"order": "spins opposed in 1/3 of the Fe–Fe pairs at 2.65 Å, none at 4.51 Å and 2/3 at 4.60 Å", "energy_meV_per_magnetic_atom": 141}]}, "measured": ["The measured magnetic order is antiferromagnetic, in ferromagnetic layers stacked antiferromagnetically along c (quoted by Do et al., arXiv:2107.08915, 2021).", "The measured ordered moment of its Fe atoms is 1.85 μB, at 100 K, by neutron diffraction, on a powder (Sales et al., arXiv:1907.07719, 2019).", "A real order can be non-collinear, or repeat over a longer distance than any of the few arrangements that are calculated.", "An ordered moment that is measured by neutrons includes the orbital part, and in an antiferromagnet is lowered by zero-point fluctuations of the spins, while a calculated one is the spin within a sphere.", "Measured: ordered moment 1.5 μB (B35, for Fe, 77 K)."], "structure": {"cell": {"a": 5.31, "c": 4.515}, "sites": [["Fe", "3f", 0.5, 0, 0], ["Sn", "1a", 0, 0, 0], ["Sn", "2d", "1/3", "2/3", 0.5]], "relaxed_in": "r²SCAN", "starting_structure": "a measured one from the Crystallography Open Database"}, "ground_state": {"method": "r²SCAN", "program": "dft", "energy_above_hull_meV_per_atom": 69}, "notes_on_the_results": {"notes": ["By their coarse meshes of k-points, the list's energies can be several meV off.", "This is the lowest state found from nine collinear starts. The list's distances and energies, per Fe, are from rougher runs with fewer k-points, on the structure relaxed from parallel spins. With the two compared states relaxed and with the full k-points, the best other state lies 12.3 meV per Fe higher. The list leaves out further states, from +166 up."]}}